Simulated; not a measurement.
{"material": "CuPd(110) on La₂SiO₅(100) (X1 oxyorthosilicate structure)", "family": "metal films on oxides and halides", "design": {"metal": "CuPd(110)", "substrate": "La2SiO5(100)"}, "interface": "CuPd(110) on La₂SiO₅(100) (X1 oxyorthosilicate structure)", "metal_structure": "caesium chloride", "model": "A clean film on a clean face, at 0 K. It is strained to a common cell with at least six of its atoms to a layer, and never to a smaller one or a multiple of that, even where the two lattices match, so it usually meets the face at many different sites. The work of adhesion is the work to part them, or twice the metal's surface energy if that is less. The contact angle follows from it by the Young–Dupré equation.", "method": "r²SCAN+rVV10 with PAW at 450 eV, in the DFT code. The learned potential PET-MAD searched for the face's reconstruction and the film's placing, and DFT relaxed the lowest that it found, with the ceramic's lower half held and the film's outer layers rigid. There is no dipole correction. Each material's crystal and surface energy, and an insulator's band edges, were calculated once beforehand, and aren't among this design's timed runs.", "check_against_measurements": {"summary": "The work of adhesion was compared with published wetting, mostly read at second hand (Harding 1970, Ogino 1973, Li 1992, Gladkikh 2015, and others). Nearly all is of liquid drops, whose works were divided by 0.78, the median ratio of the liquids' measured tensions to the calculated surface energies. On 46 pairs, changes were 0.73 J/m² off, against 0.84 for predicting none, but changes of substrate alone were no better than predicting none, and Fe, Co and Ni on silica came out about 1 J/m² too low. So the least change is supported only for a change of metal. A single contact angle, fitted to all pairs, does better, at 0.60. Pairs that reacted in the laboratory were left out, though some are allowed here, such as Ti on MgO. The angle was not scored, and the height and the barrier are unchecked. Three pairs that were found later, on Y₂O₃ and BaTiO₃, were missed by 0.4 to 0.6 J/m², and leave those figures nearly as they are. Only 16 of the listed crystals were compared, so the rest are unchecked, as are films of Sb, Bi and compounds.", "properties": {"work of adhesion": {"bar": "missed, with an error in a change of 0.73 J/m² where at most 0.45 was allowed, and 73% of signs right where 80% were needed", "least_change_taken_as_resolved": "0.8 J/m²"}}, "failed": {"a work of adhesion's change between two substrates": "an error in a change of 0.68 J/m², against a bar of 0.45 and 0.60 for predicting no change"}}, "known_limit": "The work to part is the strained film's, while the metal's surface energy is the unstrained one. The contact angle, the cap on the work of adhesion and any interface energy therefore mix the two, and may be biased where the strain changes the film's area by over 5%, as it does in this cell. The size of that bias wasn't calculated.", "warnings": ["The film is perfectly ordered, and none of its elements is let gather at a face. Its contact angle is only formal."], "work_of_adhesion_J_per_m2": 1.14, "work_to_part_J_per_m2": 1.14, "work_to_part_before_sides_relax_J_per_m2": 1.46, "work_to_part_by_PET_MAD_J_per_m2": 0.72, "given_back_as_sides_relax_J_per_m2": {"film": 0.14, "ceramic": 0.18}, "contact_angle_degrees": 115, "metal_surface_energy_J_per_m2": 1.95, "ceramic_surface_energy_mean_of_both_faces_J_per_m2": 1.08, "first_layer_above_highest_ceramic_atom_angstrom": 2.29, "first_layer_to_nearest_ceramic_atom": {"Cu–O": {"least_angstrom": 1.97, "mean_angstrom": 2.9, "film_atoms": 9, "film_atoms_near_the_least": 3, "near_means_within_angstrom": 0.35}, "Cu–La": {"least_angstrom": 2.89, "mean_angstrom": 3.33, "film_atoms": 9, "film_atoms_near_the_least": 2, "near_means_within_angstrom": 0.35}, "Cu–Si": {"least_angstrom": 3.03, "mean_angstrom": 3.8, "film_atoms": 9, "film_atoms_near_the_least": 3, "near_means_within_angstrom": 0.35}, "Pd–O": {"least_angstrom": 2.24, "mean_angstrom": 2.95, "film_atoms": 9, "film_atoms_near_the_least": 3, "near_means_within_angstrom": 0.35}, "Pd–La": {"least_angstrom": 2.8, "mean_angstrom": 3.34, "film_atoms": 9, "film_atoms_near_the_least": 2, "near_means_within_angstrom": 0.35}, "Pd–Si": {"least_angstrom": 3.2, "mean_angstrom": 3.84, "film_atoms": 9, "film_atoms_near_the_least": 4, "near_means_within_angstrom": 0.35}}, "in_the_top_angstrom_of_a_cell_of_the_bare_face": "6 O, 2 La and 2 Si", "area_angstrom2": 104.9, "film_principal_strains": [-0.0315, -0.0322], "angle_as_laid_between_film_shortest_in_plane_bond_and_face_shortest_repeat_degrees": 19.5, "k_mesh": [4, 2, 1], "electron_barrier_with_HSE06_edges_eV": 3.22, "ceramic_HSE06_gap_on_its_mesh_eV": 6.28, "barrier_range_over_the_middle_atoms_eV": 0.56, "barrier_definition": "The bulk's HSE06 conduction edge, lined up on the electrostatic potential at the slab's middle atoms, less the slab's r²SCAN+rVV10 Fermi level. The range is the span of those atoms' line-ups. That span is between single sites of a thin, relaxed slab, and isn't the mean's error. In 173 test designs the innermost atoms alone moved the mean by at most about 0.25 eV.", "bulk_HSE06_and_r2SCAN_edges_seconds_on_16_CPUs": 377, "crystals": ["La₂SiO₅ is indexed in P21/c, with a = 9.288 Å, b = 7.463 Å, c = 7.031 Å, β = 108.5°, as DFT relaxed it. It started from the Materials Project's entry mp-5152, which PET-MAD relaxed first.", "CuPd is indexed in Pm-3m, with a = 2.966 Å, as DFT relaxed it. It started from the Crystallography Open Database's entry 9008813, which PET-MAD relaxed first."], "structure_relaxed_by_PET_MAD": {"cell_angstrom": [[0.0, 7.031, 0.0], [-14.926, 0.0, 0.0], [0.0, 0.0, 26.711]], "elements": ["O", "O", "O", "O", "La", "La", "La", "La", "O", "O", "O", "O", "Si", "Si", "Si", "Si", "O", "O", "O", "O", "O", "O", "O", "O", "O", "O", "O", "O", "La", "La", "La", "La", "La", "La", "La", "La", "O", "O", "O", "O", "O", "O", "O", "O", "O", "O", "O", "O", "Si", "Si", "Si", "Si", "O", "O", "O", "O", "La", "La", "La", "La", "O", "O", "O", "O", "Pd", "Pd", "Pd", "Pd", "Pd", "Pd", "Pd", "Pd", "Pd", "Cu", "Cu", "Cu", "Cu", "Cu", "Cu", "Cu", "Cu", "Cu", "Pd", "Pd", "Pd", "Pd", "Pd", "Pd", "Pd", "Pd", "Pd", "Cu", "Cu", "Cu", "Cu", "Cu", "Cu", "Cu", "Cu", "Cu", "Pd", "Pd", "Pd", "Pd", "Pd", "Pd", "Pd", "Pd", "Pd", "Cu", "Cu", "Cu", "Cu", "Cu", "Cu", "Cu", "Cu", "Cu", "Pd", "Pd", "Pd", "Pd", "Pd", "Pd", "Pd", "Pd", "Pd", "Cu", "Cu", "Cu", "Cu", "Cu", "Cu", "Cu", "Cu", "Cu"], "positions_angstrom": [[-2.059, 3.376, 5.5], [-9.522, 3.376, 5.5], [-1.668, 6.892, 5.501], [-9.131, 6.892, 5.501], [-4.406, 3.272, 5.561], [-11.868, 3.272, 5.561], [-6.784, 6.788, 5.561], [-14.246, 6.788, 5.561], [-4.18, 5.598, 5.518], [-11.643, 5.598, 5.518], [-7.01, 2.082, 5.517], [-14.473, 2.082, 5.517], [-0.591, 3.194, 6.141], [-8.054, 3.194, 6.141], [-3.137, 6.709, 6.142], [-10.6, 6.709, 6.142], [-4.153, 1.001, 6.192], [-11.616, 1.001, 6.192], [-7.038, 4.517, 6.192], [-14.501, 4.517, 6.192], [-0.87, 2.943, 7.774], [-8.333, 2.943, 7.774], [-2.858, 6.459, 7.774], [-10.321, 6.459, 7.774], [-6.56, 6.822, 7.823], [-14.023, 6.822, 7.823], [-4.633, 3.306, 7.822], [-12.096, 3.306, 7.822], [-4.654, 0.99, 8.697], [-12.117, 0.99, 8.697], [-6.54, 4.506, 8.697], [-14.003, 4.506, 8.697], [-0.948, 0.76, 8.979], [-8.411, 0.761, 8.986], [-2.791, 4.279, 9.015], [-10.256, 4.282, 9.011], [-2.822, 1.932, 9.816], [-10.285, 1.946, 9.808], [-0.915, 5.471, 9.791], [-8.375, 5.468, 9.79], [-4.689, 5.821, 9.987], [-12.182, 5.82, 9.985], [-6.451, 2.232, 9.933], [-13.921, 2.231, 9.922], [-0.475, 0.778, 11.449], [-7.936, 0.768, 11.45], [-3.336, 4.252, 11.47], [-10.809, 4.266, 11.461], [-4.34, 5.566, 11.595], [-11.785, 5.598, 11.588], [-6.886, 2.05, 11.531], [-14.337, 2.053, 11.525], [-0.44, 3.25, 11.944], [-7.924, 3.24, 11.938], [-3.284, 6.672, 12.219], [-10.707, 6.711, 12.134], [-0.781, 5.542, 12.178], [-8.245, 5.536, 12.17], [-2.851, 2.031, 12.176], [-10.348, 2.042, 12.161], [-5.746, 5.476, 12.393], [-13.174, 5.54, 12.432], [-5.509, 1.864, 12.38], [-12.95, 1.873, 12.349], [-4.348, 10.944, 14.869], [-5.933, 6.215, 14.596], [-9.341, 10.936, 14.81], [-7.776, 8.595, 14.751], [-10.862, 6.277, 14.556], [-14.337, 10.969, 14.874], [-12.746, 8.631, 14.533], [-15.915, 6.268, 14.94], [-2.771, 8.612, 14.956], [-3.424, 6.247, 14.344], [-5.298, 8.661, 14.341], [-8.419, 6.229, 15.01], [-6.86, 10.954, 14.875], [-10.259, 8.633, 15.03], [-13.377, 6.196, 14.374], [-11.817, 10.947, 14.854], [-15.219, 8.644, 14.73], [-16.806, 10.948, 14.832], [-2.798, 5.133, 16.881], [-4.406, 7.405, 16.75], [-7.754, 5.009, 17.053], [-6.015, 9.67, 16.887], [-9.358, 7.416, 17.041], [-12.73, 5.135, 16.901], [-11.016, 9.822, 17.05], [-14.295, 7.405, 16.852], [-15.964, 9.752, 16.963], [-5.295, 5.073, 16.932], [-6.862, 7.325, 16.827], [-10.265, 5.147, 16.841], [-8.511, 9.717, 16.934], [-11.836, 7.465, 16.733], [-15.213, 5.067, 17.034], [-13.459, 9.735, 16.898], [-16.818, 7.428, 17.038], [-3.548, 9.786, 17.038], [-4.389, 10.937, 19.114], [-6.047, 6.249, 19.114], [-9.364, 10.937, 19.114], [-7.706, 8.593, 19.114], [-11.023, 6.249, 19.114], [-14.34, 10.937, 19.114], [-12.681, 8.593, 19.114], [-15.998, 6.249, 19.114], [-2.731, 8.593, 19.114], [-3.56, 6.249, 19.114], [-5.218, 8.593, 19.114], [-8.535, 6.249, 19.114], [-6.877, 10.937, 19.114], [-10.194, 8.593, 19.114], [-13.51, 6.249, 19.114], [-11.852, 10.937, 19.114], [-15.169, 8.593, 19.114], [-16.827, 10.937, 19.114], [-2.731, 5.077, 21.211], [-4.389, 7.421, 21.211], [-7.706, 5.077, 21.211], [-6.048, 9.765, 21.211], [-9.364, 7.421, 21.211], [-12.681, 5.077, 21.211], [-11.023, 9.765, 21.211], [-14.34, 7.421, 21.211], [-15.998, 9.765, 21.211], [-5.218, 5.077, 21.211], [-6.877, 7.421, 21.211], [-10.194, 5.077, 21.211], [-8.535, 9.765, 21.211], [-11.852, 7.421, 21.211], [-15.169, 5.077, 21.211], [-13.51, 9.765, 21.211], [-16.827, 7.421, 21.211], [-3.56, 9.765, 21.211]]}, "structure_relaxed_by_DFT": {"cell_angstrom": [[0.0, 7.031, 0.0], [-14.926, 0.0, 0.0], [0.0, 0.0, 26.711]], "elements": ["O", "O", "O", "O", "La", "La", "La", "La", "O", "O", "O", "O", "Si", "Si", "Si", "Si", "O", "O", "O", "O", "O", "O", "O", "O", "O", "O", "O", "O", "La", "La", "La", "La", "La", "La", "La", "La", "O", "O", "O", "O", "O", "O", "O", "O", "O", "O", "O", "O", "Si", "Si", "Si", "Si", "O", "O", "O", "O", "La", "La", "La", "La", "O", "O", "O", "O", "Pd", "Pd", "Pd", "Pd", "Pd", "Pd", "Pd", "Pd", "Pd", "Cu", "Cu", "Cu", "Cu", "Cu", "Cu", "Cu", "Cu", "Cu", "Pd", "Pd", "Pd", "Pd", "Pd", "Pd", "Pd", "Pd", "Pd", "Cu", "Cu", "Cu", "Cu", "Cu", "Cu", "Cu", "Cu", "Cu", "Pd", "Pd", "Pd", "Pd", "Pd", "Pd", "Pd", "Pd", "Pd", "Cu", "Cu", "Cu", "Cu", "Cu", "Cu", "Cu", "Cu", "Cu", "Pd", "Pd", "Pd", "Pd", "Pd", "Pd", "Pd", "Pd", "Pd", "Cu", "Cu", "Cu", "Cu", "Cu", "Cu", "Cu", "Cu", "Cu"], "positions_angstrom": [[-2.059, 3.376, 5.5], [-9.522, 3.376, 5.5], [-1.668, 6.892, 5.501], [-9.131, 6.892, 5.501], [-4.406, 3.272, 5.561], [-11.868, 3.272, 5.561], [-6.784, 6.788, 5.561], [-14.246, 6.788, 5.561], [-4.18, 5.598, 5.518], [-11.643, 5.598, 5.518], [-7.01, 2.082, 5.517], [-14.473, 2.082, 5.517], [-0.591, 3.194, 6.141], [-8.054, 3.194, 6.141], [-3.137, 6.709, 6.142], [-10.6, 6.709, 6.142], [-4.153, 1.001, 6.192], [-11.616, 1.001, 6.192], [-7.038, 4.517, 6.192], [-14.501, 4.517, 6.192], [-0.87, 2.943, 7.774], [-8.333, 2.943, 7.774], [-2.858, 6.459, 7.774], [-10.321, 6.459, 7.774], [-6.56, 6.822, 7.823], [-14.023, 6.822, 7.823], [-4.633, 3.306, 7.822], [-12.096, 3.306, 7.822], [-4.654, 0.99, 8.697], [-12.117, 0.99, 8.697], [-6.54, 4.506, 8.697], [-14.003, 4.506, 8.697], [-0.945, 0.755, 8.943], [-8.41, 0.753, 8.956], [-2.792, 4.276, 8.985], [-10.257, 4.274, 8.98], [-2.823, 1.935, 9.818], [-10.284, 1.947, 9.804], [-0.916, 5.478, 9.794], [-8.375, 5.468, 9.792], [-4.679, 5.829, 9.986], [-12.18, 5.82, 9.981], [-6.456, 2.242, 9.94], [-13.933, 2.236, 9.902], [-0.475, 0.784, 11.449], [-7.942, 0.769, 11.45], [-3.326, 4.255, 11.471], [-10.807, 4.262, 11.462], [-4.342, 5.563, 11.591], [-11.795, 5.588, 11.581], [-6.88, 2.042, 11.534], [-14.32, 2.048, 11.507], [-0.402, 3.25, 11.971], [-7.902, 3.233, 11.992], [-3.302, 6.665, 12.252], [-10.722, 6.695, 12.156], [-0.806, 5.547, 12.144], [-8.276, 5.536, 12.144], [-2.827, 2.025, 12.141], [-10.344, 2.03, 12.133], [-5.761, 5.461, 12.372], [-13.188, 5.526, 12.42], [-5.503, 1.84, 12.38], [-12.922, 1.849, 12.308], [-4.353, 10.947, 14.797], [-5.934, 6.211, 14.565], [-9.342, 10.931, 14.775], [-7.802, 8.592, 14.726], [-10.855, 6.268, 14.565], [-14.338, 10.94, 14.782], [-12.762, 8.613, 14.53], [-15.898, 6.276, 14.888], [-2.776, 8.614, 14.902], [-3.417, 6.229, 14.393], [-5.33, 8.68, 14.338], [-8.408, 6.22, 14.972], [-6.859, 10.937, 14.808], [-10.282, 8.634, 14.988], [-13.358, 6.159, 14.373], [-11.822, 10.935, 14.792], [-15.235, 8.651, 14.743], [-16.807, 10.954, 14.819], [-2.773, 5.134, 16.847], [-4.402, 7.413, 16.717], [-7.725, 5.008, 16.988], [-6.029, 9.686, 16.836], [-9.352, 7.419, 16.976], [-12.704, 5.133, 16.828], [-11.026, 9.827, 16.986], [-14.29, 7.411, 16.812], [-15.978, 9.764, 16.929], [-5.266, 5.076, 16.873], [-6.855, 7.335, 16.783], [-10.234, 5.136, 16.824], [-8.523, 9.728, 16.894], [-11.834, 7.465, 16.726], [-15.182, 5.06, 16.955], [-13.477, 9.75, 16.845], [-16.81, 7.435, 16.97], [-3.56, 9.799, 16.963], [-4.39, 10.937, 19.046], [-6.048, 6.249, 19.046], [-9.365, 10.937, 19.046], [-7.706, 8.593, 19.046], [-11.023, 6.249, 19.046], [-14.34, 10.937, 19.046], [-12.682, 8.593, 19.046], [-15.999, 6.249, 19.046], [-2.731, 8.593, 19.046], [-3.56, 6.249, 19.046], [-5.219, 8.593, 19.046], [-8.536, 6.249, 19.046], [-6.877, 10.937, 19.046], [-10.194, 8.593, 19.046], [-13.511, 6.249, 19.046], [-11.852, 10.937, 19.046], [-15.169, 8.593, 19.046], [-16.828, 10.937, 19.046], [-2.731, 5.077, 21.144], [-4.39, 7.421, 21.144], [-7.706, 5.077, 21.144], [-6.048, 9.765, 21.144], [-9.365, 7.421, 21.144], [-12.682, 5.077, 21.144], [-11.023, 9.765, 21.144], [-14.34, 7.421, 21.144], [-15.999, 9.765, 21.144], [-5.219, 5.077, 21.144], [-6.877, 7.421, 21.144], [-10.194, 5.077, 21.144], [-8.536, 9.765, 21.144], [-11.852, 7.421, 21.144], [-15.169, 5.077, 21.144], [-13.511, 9.765, 21.144], [-16.828, 7.421, 21.144], [-3.56, 9.765, 21.144]]}, "notes_on_the_results": {"warnings": ["The ceramic's top, from which the height is taken, is at its highest O, and 0.23 Å above the bare face's. Of the atoms in its outer 1 Å, 5 of 12 O have risen by 0.12 to 0.23 Å and 2 of 12 O have sunk by 0.14 to 0.16 Å. The rest have kept their heights within 0.1 Å."]}, "run_times": ["search of a film's placings with PET-MAD (136 atoms): 98 s on 16 vCPUs (AMD EPYC).", "r²SCAN+rVV10 relaxation of a slab, 5 runs (64 to 136 atoms): 57 to 558 s each on 16 vCPUs (AMD EPYC, Intel Xeon).", "r²SCAN+rVV10 levels of a slab (136 atoms): 239 s on 16 vCPUs (Intel Xeon)."]}